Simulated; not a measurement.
{"formula": "RbSnF3", "space_group": "P2_1/c", "property": "relaxed structure and formation energy", "method": {"name": "r²SCAN", "program": "dft", "known_error": "On oxides and halides in our tests, it missed measured formation enthalpies by 0.07 eV per atom and volumes by 1% on average. Its competing phases and elements may have used any of our builds. Put on one zero, their energies agreed within 0.13 meV per atom in nine of ten, but about one magnetic run in fifty ended in another state."}, "notes": ["A learned potential took the relaxation's first steps, and DFT finished it. No distortion of lower symmetry was looked for, except any that an order of spins or orbitals brings, so the crystal may be unstable against one.", "The values with spin–orbit coupling rest on a further run, with no atom moved. All the others leave it out.", "The hull is built from a list of measured and predicted phases of these elements, in the same method. Most of those were relaxed by a learned potential and then loosely by DFT, which in a few left the potential's cell as it was.", "A label such as Rb1 counts that element's sites, in the structure's order.", "The formation energy is relative to bcc Rb, grey Sn and F₂ molecules.", "The gap of a halide in r²SCAN is typically 25 to 35% too narrow, by our tests."], "caution": "Some of these results are doubtful; see the notes after them.", "values": {"formation_energy_eV_per_atom": -2.703, "energy_above_hull_meV_per_atom": 0, "cohesive_energy_eV_per_atom": 4.03, "band_gap_eV": 3.97, "density_g_per_cm3": 4.23, "volume_Å3_per_atom": 20.5, "magnetic_order": "none", "formation_energy_with_spin_orbit_eV_per_atom": -2.697, "band_gap_with_spin_orbit_eV": 3.96, "dimensions_of_bonding": 3, "is_polar": false, "nearest_neighbours_Å": {"Sn–F": 2.02, "Rb–F": 2.75}, "neighbours": {"Rb1 and Rb4": "8 F (7 at 2.75 to 2.98 and 1 at 3.34 to 3.38 Å)", "Rb2": "9 F at 2.82 to 3.26 Å [1 more F at 3.73 Å]", "Rb3": "9 F at 2.84 to 3.03 Å", "Sn1, Sn2, Sn3 and Sn4": "4 F at 2.02 to 2.39 Å [SnF₄, all to one side, with angles of 76 to 159°]", "F1, F2, F11 and F12": "2 Sn at 2.19 to 2.39 Å (123 to 134° apart) and 2 Rb at 2.75 to 3.03 Å", "F3, F6, F8 and F10": "1 Sn at 2.03 to 2.06 Å and 3 Rb at 2.81 to 3.05 Å", "F4 and F9": "1 Sn at 2.05 to 2.07 Å and 4 Rb (3 at 2.80 to 2.96 and 1 at 3.34 to 3.38 Å)", "F5": "1 Sn at 2.02 Å and 2 Rb at 2.83 and 2.96 Å", "F7": "1 Sn at 2.04 Å and 4 Rb at 2.91 to 3.26 Å"}, "shortest_distances_of_other_pairs_Å": {"Rb–Rb": 3.8, "Rb–Sn": 3.82}, "lowest_mixture_of_other_formulas": [{"formula": "Rb2SnF6", "space_group": "P-3m1", "share_of_atoms": 0.9, "formation_energy_eV_per_atom": -3.0, "structure_is_from": "the Materials Project"}, {"formula": "Sn", "share_of_atoms": 0.1}], "energy_above_that_mixture_meV_per_atom": -3}, "measured": ["Measured at an unlisted temperature: a = 8.233 Å, b = 13.580 Å, c = 14.916 Å and β = 98.01° (Tran and Halasyamani, Journal of Solid State Chemistry, 2013; COD 1562485). The relaxed volume is 0.7% smaller. In the measured cell, the relaxed fractional coordinates put every atom within 0.11 Å of its measured place.", "Measured: volume 20.64 Å³/atom (296 K, diffraction)."], "structure": {"cell": {"a": 8.167, "b": 13.657, "c": 14.842, "beta": 97.84}, "sites": [["Rb", "4e", 0.0006, 0.2329, 0.2499], ["Rb", "4e", 0.0729, 0.0124, 0.6294], ["Rb", "4e", 0.4375, 0.0204, 0.369], ["Rb", "4e", 0.4924, 0.7382, 0.7465], ["Sn", "4e", 0.1772, 0.5147, 0.6373], ["Sn", "4e", 0.2379, 0.2527, -0.0006], ["Sn", "4e", 0.268, 0.7288, 0.9846], ["Sn", "4e", 0.3215, 0.5019, 0.3665], ["F", "4e", 0.018, 0.2033, 0.5594], ["F", "4e", 0.0564, 0.5455, 0.3231], ["F", "4e", 0.1638, 0.1389, 0.409], ["F", "4e", 0.1776, 0.5851, 0.7605], ["F", "4e", 0.1964, 0.7487, 0.108], ["F", "4e", 0.2364, 0.1182, 0.7915], ["F", "4e", 0.2617, 0.5805, 1.0004], ["F", "4e", 0.2633, 0.1118, 0.2029], ["F", "4e", 0.3283, 0.5823, 0.2502], ["F", "4e", 0.3509, 0.1477, 0.5899], ["F", "4e", 0.4448, 0.5526, 0.6765], ["F", "4e", 0.4864, 0.2146, 0.4363]], "relaxed_in": "r²SCAN", "before_relaxation": {"source": "a measured one from the Crystallography Open Database", "space_group": "P2_1/c", "cell": {"a": 8.233, "b": 13.58, "c": 14.916, "beta": 98.01}, "sites": [["Rb", "4e", 0.002, 0.2352, 0.2504], ["Rb", "4e", 0.0732, 0.0088, 0.629], ["Rb", "4e", 0.4365, 0.0217, 0.3698], ["Rb", "4e", 0.4907, 0.7355, 0.7462], ["Sn", "4e", 0.1762, 0.5117, 0.636], ["Sn", "4e", 0.2359, 0.2521, 0.0024], ["Sn", "4e", 0.2687, 0.7301, 0.9868], ["Sn", "4e", 0.3222, 0.5031, 0.3677], ["F", "4e", 0.0285, 0.203, 0.5639], ["F", "4e", 0.0576, 0.5474, 0.3266], ["F", "4e", 0.1667, 0.1404, 0.4118], ["F", "4e", 0.1798, 0.5823, 0.7576], ["F", "4e", 0.1888, 0.7469, 0.1056], ["F", "4e", 0.2387, 0.1155, 0.7923], ["F", "4e", 0.2609, 0.5818, 0.9999], ["F", "4e", 0.2624, 0.1136, 0.2014], ["F", "4e", 0.3291, 0.5837, 0.2537], ["F", "4e", 0.3576, 0.1489, 0.5884], ["F", "4e", 0.4426, 0.5505, 0.6702], ["F", "4e", 0.4955, 0.218, 0.435]]}}, "notes_on_the_results": {"notes": ["Through its 4 F, each Sn shares corners with 2 Sn (Sn–F–Sn 123 to 134°). That count leaves out Rb.", "Another structure of this formula, in space group P2_1/c too but with its atoms arranged differently, lies 7 meV per atom above the crystal.", "The relaxed crystal is itself among the listed phases, one from the Materials Project, and the Materials Project or the COD lists a sample in its space group.", "No moments survive from a start with parallel spins.", "Whether the band gap is direct is left open, since the calculated cell is nearly 2 copies of a smaller one, whose bands it folds together."]}, "run_times": {"relaxation_and_ground_state": ["The learned potential PET-MAD, first guess at the structure, which DFT may not use (80 atoms): 29 s on 4 vCPUs (AMD EPYC).", "r²SCAN single point, 3 runs (80 atoms): from 16 s (4 k-points) to 82 s (36 k-points) on 16 vCPUs, summing to 2.2 min.", "r²SCAN relaxation (80 atoms, 6 k-points, 6 steps): 50 s on 16 vCPUs (Intel Xeon).", "r²SCAN single point with band energies, 4 runs (80 atoms, 6 k-points): from 69 s (bands at 47 k-points) to 6.0 min (bands at 73 k-points) on 16 vCPUs, summing to 10 min.", "r²SCAN+SOC single point with band energies (80 atoms, 4 k-points, bands at 15 k-points): 4.6 min on 16 vCPUs (Intel Xeon).", "Together these used 4.8 vCPU-hours."]}}